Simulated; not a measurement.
{"formula": "Ca3Rh2Ag", "space_group": "P4/mmm", "property": "plasma frequency and Fermi velocity", "method": {"name": "r²SCAN", "program": "The DFT code and BoltzTraP2 26.3.1", "known_error": "In our tests on 28 metals, its plasma frequencies missed the measured ones by 13% in the median and were mostly too high, most of all in the magnets Fe and FeSn, at 1.7 and 2.6 times the measured."}, "notes": ["BoltzTraP2 interpolated the bands from 385 irreducible k-points. The sums over the Fermi surface are at 300 K, without spin–orbit coupling. The plasma frequency is Drude's, unscreened. All electrons are taken to have one mean free path λ, which isn't calculated. Correlations that make electrons heavier are left out."], "values": {"plasma_frequency_eV": 4.8, "rms_fermi_velocity_1e5_m_per_s": 6.95, "resistivity_times_mean_free_path_1e-16_ohm_m2": 15.6, "lowest_plasma_frequency_eV": 4.06, "highest_plasma_frequency_eV": 5.13, "resistivity_times_mean_free_path_along_best_axis_1e-16_ohm_m2": 13.4, "resistivity_times_mean_free_path_along_worst_axis_1e-16_ohm_m2": 23.0}, "structure": {"cell": {"a": 3.393, "c": 11.098}, "sites": [["Ca", "1a", 0, 0, 0], ["Ca", "2g", 0, 0, 0.3089], ["Rh", "2h", 0.5, 0.5, 0.1602], ["Ag", "1d", 0.5, 0.5, 0.5]], "relaxed_in": "r²SCAN", "starting_structure": "a calculated one from the Alexandria database"}, "ground_state": {"method": "r²SCAN", "program": "dft", "energy_above_hull_meV_per_atom": 64, "magnetic_order": "none"}, "notes_on_the_results": {"notes": ["The plasma frequency is 5.13 eV in the ab plane and 4.06 along c, with a root mean square of 4.80. On their own k-mesh, these sums have 0.39 states per eV and atom at the Fermi level.", "The resistivity times λ is 13.4 × 10⁻¹⁶ Ω m² in the ab plane and 23.0 along c, with a harmonic mean of 15.6."]}, "run_times": {"this_property": ["r²SCAN single point with band energies, 2 runs (6 atoms, 384 k-points): 16 s (bands at 164 k-points) and 17 s (bands at 72 k-points) on 4 vCPUs (Intel Xeon).", "r²SCAN single point with band energies, 3 runs (6 atoms, 384 k-points): from 6 s to 7 s (both of those: bands at 320 k-points) on 16 vCPUs (AMD EPYC), summing to 19 s.", "BoltzTraP2, band interpolation and Boltzmann transport, 3 runs (6 atoms, 6 bands): from 10 s (72 irreducible k-points) to 11 s (385 irreducible k-points) on 4 vCPUs (AMD EPYC), summing to 32 s.", "Together these used 9.4 vCPU-minutes."]}}